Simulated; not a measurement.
{"formula": "SrMg2MnN4", "space_group": "Pmn2_1", "property": "relaxed structure and formation energy", "method": {"name": "r²SCAN", "program": "dft", "known_error": "On magnetic metals in our tests, it missed measured formation enthalpies by 0.08 eV per atom and volumes by 2% on average. Its competing phases and elements may have used any of our builds. Put on one zero, their energies agreed within 0.13 meV per atom in nine of ten, but about one magnetic run in fifty ended in another state."}, "notes": ["A learned potential took the relaxation's first steps, and DFT finished it. No distortion of lower symmetry was looked for, except any that an order of spins or orbitals brings, so the crystal may be unstable against one.", "The hull is built from a list of measured and predicted phases of these elements, in the same method. Most of those were relaxed by a learned potential and then loosely by DFT, which in a few left the potential's cell as it was.", "In our tests the cohesive energies of 22 transition metals missed by 0.4 eV per atom on average, and a compound carries its elements' errors in proportion.", "A label such as N1 counts that element's sites, in the structure's order.", "Our list of phases has no other structure of this formula, so none was compared.", "r²SCAN can give a metal moments that are too large, or that the real one lacks, and can choose the wrong order."], "caution": "Some of these results are doubtful; see the notes after them.", "structure": {"cell": {"a": 7.287, "b": 5.54, "c": 5.372}, "sites": [["Sr", "2a", 0, 0.1647, 0], ["Mg", "4b", 0.2437, 0.3283, 0.4863], ["Mn", "2a", 0, 0.8014, 0.4755], ["N", "2a", 0, 0.1184, 0.5119], ["N", "2a", 0, 0.7398, 0.1586], ["N", "4b", 0.191, 0.6754, 0.6105]], "relaxed_in": "r²SCAN", "before_relaxation": {"source": "a calculated one from the Alexandria database", "space_group": "Pmn2_1", "cell": {"a": 7.282, "b": 5.639, "c": 5.434}, "sites": [["Sr", "2a", 0, 0.1559, 0], ["Mg", "4b", 0.2428, 0.3328, 0.4865], ["Mn", "2a", 0, 0.8027, 0.4766], ["N", "2a", 0, 0.1181, 0.5125], ["N", "2a", 0, 0.7396, 0.1605], ["N", "4b", 0.1929, 0.6771, 0.6117]]}}, "values": {"formation_energy_eV_per_atom": -0.718, "energy_above_hull_meV_per_atom": 137, "cohesive_energy_eV_per_atom": 4.17, "band_gap_eV": 0.0, "states_at_fermi_level_per_eV_per_atom": 0.09, "unenhanced_sommerfeld_coefficient_mJ_per_K2_per_mol_of_atoms": 0.21, "density_g_per_cm3": 3.79, "volume_Å3_per_atom": 13.55, "magnetic_order": "ferromagnetic", "kind_of_order_is_decided_in_this_method": false, "net_moment_μB_per_formula_unit": 1.0, "dimensions_of_bonding": 3, "is_polar": true, "nearest_neighbours_Å": {"Mn–N": 1.72, "Mg–N": 2.07, "Sr–N": 2.49}, "neighbours": {"Sr": "6 N (5 at 2.49 to 2.76 and 1 at 3.30 Å), 1 Mn at 3.25 Å and 8 Mg at 3.29 to 3.40 Å [4 more N at 3.70 to 3.78 Å]", "Mg": "4 N (2 at 2.07, 1 at 2.12 and 1 at 2.13 Å) [MgN₄ tetrahedron, angles 101 to 128°]", "Mn": "4 N (2 at 1.72, 1 at 1.74 and 1 at 1.77 Å) [MnN₄ tetrahedron]", "N1": "1 Mn at 1.77 Å, 2 Mg at 2.13 Å and 2 Sr at 2.63 and 2.76 Å", "N2": "1 Mn at 1.74 Å, 2 Mg at 2.12 Å and 2 Sr at 2.50 and 3.30 Å", "N3": "1 Mn at 1.72 Å, 2 Mg at 2.07 Å and 1 Sr at 2.49 Å"}, "shortest_distances_of_other_pairs_Å": {"Mg–Mn": 3.17, "Mg–Mg": 3.29}, "lowest_mixture_of_other_formulas": [{"formula": "MgMnN2", "space_group": "R-3m", "share_of_atoms": 0.357, "formation_energy_eV_per_atom": -0.854, "structure_is_from": "the Materials Project"}, {"formula": "Mg3N2", "space_group": "Ia-3", "share_of_atoms": 0.268, "formation_energy_eV_per_atom": -0.922, "structure_is_from": "the Materials Project"}, {"formula": "Sr2MnN3", "space_group": "P-1", "share_of_atoms": 0.214, "formation_energy_eV_per_atom": -0.923, "structure_is_by_analogy": true}, {"formula": "SrN2", "space_group": "I4/mmm", "share_of_atoms": 0.161, "formation_energy_eV_per_atom": -0.654, "structure_is_from": "the Materials Project"}], "energy_above_that_mixture_meV_per_atom": 137}, "notes_on_the_results": {"notes": ["The states at the Fermi level are averaged over about 0.1 eV. Its bands overlap so little that this average may be what gives it most of them, so they and the Sommerfeld coefficient are only rough.", "Through its 6 N, Sr shares edges with 4 Mg and 1 Mn, and corners with 4 Sr (Sr–N–Sr 145 to 169°), 4 Mg and 4 Mn. Through its 4 N, Mg shares edges with 2 Sr, and corners with 2 Sr, 4 Mg (Mg–N–Mg 105 to 124°) and 4 Mn. Through its 4 N, Mn shares an edge with 1 Sr, and corners with 4 Sr and 8 Mg.", "The formation energy is relative to fcc Sr (ferromagnetic in r²SCAN, unlike the real metal; the moments lower that metal by about 8 meV per Sr atom), hcp Mg, antiferromagnetic δ-Mn (lower in r²SCAN than its usual form) and N₂ molecules.", "The magnetic order is undecided, since the lowest states are too close to rank with confidence.", "The gap depends on the order: in r²SCAN and on the same k-points, another state, with opposed spins and no net moment, has a gap of 0.22 eV.", "Any gap is under 0.05 eV, as the valence and conduction bands touch or nearly do. They are at most 0.03 eV apart.", "Its bands, in r²SCAN, touch or overlap only slightly, and that functional can close a real gap."]}, "run_times": {"relaxation_and_ground_state": ["The learned potential PET-OMat, first guess at the structure, which DFT may not use (16 atoms): 12 s on 4 vCPUs (AMD EPYC).", "r²SCAN single point, 2 runs (16 atoms): 19 s (48 k-points, spin-polarised) and 19 s (200 k-points, light settings) on 4 vCPUs (AMD EPYC).", "r²SCAN single point, 24 runs (spin-polarised): from 9 s (16 atoms, 216 k-points, light settings) to 80 s (32 atoms, 256 k-points) on 16 vCPUs (AMD EPYC), summing to 10 min.", "r²SCAN relaxation, 2 runs (16 atoms, spin-polarised): 20 s (96 k-points, 6 steps) and 24 s (200 k-points, 2 steps) on 16 vCPUs (AMD EPYC).", "r²SCAN single point with band energies, 5 runs (16 atoms, 512 k-points, spin-polarised): from 32 s (bands at 21 k-points) to 81 s (bands at 571 k-points) on 16 vCPUs (AMD EPYC), summing to 4.1 min.", "Together these used 4.1 vCPU-hours."]}}